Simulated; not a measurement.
{"step": "SiHOH* → OH* + SiH*", "face": "Ru(10-15)", "about": "Part of a network of reactions for the thermal atomic layer deposition of Ru on itself. The slab was cut from the crystal at rev-vdW-DF2's lattice (a = 2.711, c = 4.276 Å), and is 7.2 Å thick, with its lowest 50% of atoms held. It has narrow (0001) terraces, between steps of both close-packed sorts. In rev-vdW-DF2's tests of this slab with Cl, CO and an adatom, a finer k-mesh than the energies' moved an energy of adsorption by up to 0.01 eV (0.6%), a wider cell (where the site was the same) by 0.01 eV (0.6%), and more held layers by 0.13 eV (7.0%), where the percentages are of those energies' mean size.", "method": "Plane-wave PAW DFT in our DFT code. rev-vdW-DF2 made the structures and vibrations, from starts that learned potentials proposed, and r²SCAN+rVV10, optB88-vdW and RPBE are single points on those structures. optB88-vdW is close kin to rev-vdW-DF2, so their agreement shows little, and RPBE has no dispersion, so it binds large fragments too weakly. A star marks what is adsorbed. Each fragment is alone in its cell on a clean face, where a film that grows is crowded and rough. Energies are electronic, with no zero-point energy unless they say so. The slab is Ru80, with its lowest 40 atoms held, in a cell of 1.35 nm² by 22.5 Å, with a dipole correction. Its k-mesh is 2×2 shifted for structures and 3×3 for energies, which are extrapolated from a Gaussian smearing of 0.2 eV. Each energy had a search for lower electronic states. rev-vdW-DF2's also tested for a magnet, and the other methods have spin only where it found one. Wavenumbers are with the slab held still, so by the reduced mass the stretch of a bond to one of its atoms is too low, by up to about half where that atom is much the lighter. Reactants and products are each at their lowest found, and apart, from runs that aren't among those timed here. Atoms count as bonded within 1.22 times the sum of their covalent radii plus 0.1 Å, and hollows of different stacking aren't told apart.", "search": "The learned potential PET-MAD began 18 scans and 40 guesses with the bonds half made, and refined the lowest, which it also tried at 24 other places. Another learned potential climbed from 32 copies of the lowest tops. A second search began from a low pose of SiHOH* that DFT had relaxed, and DFT also tried pulling that apart. DFT tried 2 of the lowest paths, and a lower one may exist. Moves between sites and conformers are taken to be faster than the step. One calculator jumped between all these structures, which is the likely cause of any warning on its trajectory's energy.", "known_errors": ["Against 15 barriers of small molecules on Ru, Rh, Ir and NiAl, derived from measurements (three are those of functionals that match molecular beams, one of them RPBE), the mean absolute error was 0.41 eV (46% of the mean size) in rev-vdW-DF2, 0.50 (55%) in r²SCAN+rVV10, 0.35 (39%) in optB88-vdW and 0.16 (18%) in RPBE. On average rev-vdW-DF2 put the 7 from the gas 0.56 eV (77%) too low, the 5 splittings on the surface 0.29 eV (31%) too low and the 3 recombinations 0.28 eV (22%) too high. In rev-vdW-DF2, 29 differences between them of over 0.2 eV (0.87 on average) were 58% off, and 86% had the right sign. So rev-vdW-DF2 missed our pass mark (0.2 eV and 25%, with differences under 50% off and 85% right in sign). RPBE met it. Trends between faces are barely tested. No measured case had a halogen, a precursor or a large ligand, or was on Mo or a silicide.", "A random 162 steps were searched again on PET-MAD alone, about three times as hard and from another seed. In rev-vdW-DF2 its top was over 0.1 eV lower (about 14% of a typical barrier) in 24, and that much higher in 11. Only 10 of the lower ones were converged saddles that lead to the products, and those were at most 0.5 eV lower.", "As a test of the program alone, VASP made r²SCAN+rVV10 single points on the same structures for 1099 steps of smaller fragments without spin. Its barriers differed from our DFT code's by a mean 0.004 eV (0.6% of their mean size), and by at most 0.03."], "outcome": "The top is a saddle that was converged on DFT's forces, with a negative curvature along its mode. DFT relaxations from its two sides gave the structures before and after it. Those could stop at 0.05 eV/Å, so either may be a shelf and no true minimum.", "top_above_the_reactants_eV": {"rev-vdW-DF2": 0.71, "r²SCAN+rVV10": 0.8, "optB88-vdW": 0.7, "RPBE": 0.87, "range": "0.17 eV, 22% of their mean size (0.10 eV without RPBE)"}, "reaction_energy_eV": {"rev-vdW-DF2": -0.74, "r²SCAN+rVV10": -0.81, "optB88-vdW": -0.67, "RPBE": -0.64, "range": "0.17 eV, 24% of their mean size (0.14 eV without RPBE)", "signs": "agree"}, "rates": {"about": "By transition-state theory, at kT/h over the highest in free energy of the top and the two sides, with no tunnelling, diffusion or count of equivalent paths. Where two fragments meet, a constant is per site, and is to be multiplied by both coverages. The adsorbate's atoms vibrate harmonically on a rigid slab, with imaginary modes and those under 50 cm⁻¹ raised to that, which understates the entropy of what is loosely bound.", "°C": [200, 300, 400], "forward": {"rev-vdW-DF2_zero_point_change_to_the_top_eV": 0.01, "rev-vdW-DF2_prefactor_over_the_top_at_300_°C_per_s": "1.3e+12", "log10_rate_constant_per_s": {"rev-vdW-DF2": [4.4, 5.8, 6.7], "r²SCAN+rVV10": [3.5, 5.0, 6.0], "optB88-vdW": [4.5, 5.8, 6.8], "RPBE": [2.8, 4.4, 5.6], "range": [1.7, 1.4, 1.2], "range_without_RPBE": [1.0, 0.8, 0.8]}}, "backward": {"rev-vdW-DF2_zero_point_change_to_the_top_eV": 0.03, "rev-vdW-DF2_prefactor_over_the_top_at_300_°C_per_s": "4.8e+12", "log10_rate_constant_per_s": {"rev-vdW-DF2": [-3.1, -0.3, 1.6], "r²SCAN+rVV10": [-4.8, -1.8, 0.4], "optB88-vdW": [-2.3, 0.3, 2.2], "RPBE": [-3.7, -0.8, 1.2], "range": [2.5, 2.1, 1.8], "range_without_RPBE": [2.5, 2.1, 1.8]}}}, "in_rev-vdW-DF2": {"apart": {"SiHOH*": "Si to 3 Ru; H to 1 Ru", "OH*": "O to 2 Ru", "SiH*": "Si to 5 Ru; H to 1 Ru"}, "along_the_path": {"before": {"eV_against_the_top_on_the_structures_mesh": -0.4, "parting_O1–Si3_Å": 1.76, "bonded": "O to 1 Ru; Si to 5 Ru"}, "top": {"eV_against_the_top_on_the_structures_mesh": 0.0, "parting_O1–Si3_Å": 2.18, "bonded": "O to 2 Ru; Si to 4 Ru"}, "after": {"eV_against_the_top_on_the_structures_mesh": -0.67, "parting_O1–Si3_Å": 3.65, "bonded": "O to 2 Ru; Si to 5 Ru"}}, "at_the_top": {"bonds_to_the_slab_Å": {"O1–Ru(s)": [2.21, 2.24], "Si3–Ru(s)": [2.33, 2.38, 2.58, 3.02]}, "own_bonds_Å": {"O1–H2": 0.98, "O1–Si3": 2.18, "Si3–H4": 1.5}, "bader_charge_e": 0.09, "bader_charges_e": {"O1": -1.14, "H2": 0.55, "Si3": 1.3, "H4": -0.63}, "work_function_eV": {"clean": 4.87, "with_it": 4.62}, "d_band_centre_of_the_bonded_atoms_when_clean_eV": -1.52, "largest_move_of_a_slab_atom_Å": 0.12, "wavenumbers_cm-1": "211i 102 178 281 304 356 489 588 636 745 2061 3594", "structure_Å": "O1 0.00 0.00 1.48; H2 0.34 0.10 2.39; Si3 -1.34 1.56 0.73; H4 -1.55 2.06 2.13; Ru(s) 0.95 1.41 0.07; Ru(s) 1.11 -1.32 0.05; Ru(s) -0.83 2.56 -1.59; Ru(s) -0.54 -0.14 -1.63; Ru(s) -2.91 0.93 -0.87"}}, "run_times": ["a search for a fragment's poses with the learned potential PET-MAD (84 atoms): 214 s on 16 vCPUs (AMD EPYC).", "a search for a step's saddles with the learned potential PET-MAD, 2 runs (84 atoms): 1,258 to 2,123 s each on 16 vCPUs (AMD EPYC, Intel Xeon).", "rev-vdW-DF2 search for a saddle and its ends in our DFT code, with the learned potential PET-MAD choosing the steps, 3 runs (84 atoms): 764 to 2,543 s each on 16 vCPUs (AMD EPYC, Intel Xeon).", "rev-vdW-DF2 relaxation of a slab in our DFT code (80 atoms): 45 s on 16 vCPUs (AMD EPYC).", "rev-vdW-DF2 single point on a slab in our DFT code, with a search for lower electronic states, 3 runs (80 to 84 atoms): 29 to 1,294 s each on 16 vCPUs (AMD EPYC, Intel Xeon).", "r²SCAN+rVV10 single point on a slab in our DFT code, with a search for lower electronic states, 2 runs (80 to 84 atoms): 156 to 267 s each on 16 vCPUs (AMD EPYC).", "optB88-vdW single point on a slab in our DFT code, with a search for lower electronic states, 2 runs (80 to 84 atoms): 54 to 58 s each on 16 vCPUs (AMD EPYC).", "RPBE single point on a slab in our DFT code, with a search for lower electronic states, 2 runs (80 to 84 atoms): 37 to 67 s each on 16 vCPUs (AMD EPYC, Intel Xeon).", "searches for saddles and their ends with a learned potential, and not DFT (84 atoms): 21 s on one shared H100.", "rev-vdW-DF2 force constants of an adsorbate by finite differences in our DFT code (84 atoms): 1,434 s on 16 vCPUs (Intel Xeon)."]}